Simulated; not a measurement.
{"formula": "Ca4LaO(BO3)3", "space_group": "Cm", "property": "point defect", "of": {"defect": "La on Ca's site", "site": ["Ca", "4b", 0.1287, 0.3186, 0.3381]}, "method": {"name": "r²SCAN supercell at one k-point, searched from several starting structures in PBEsol, corrected for its size, and set against HSE06's band edges", "program": "VASP 6.6.1, with our DFT code for the band edges and the permittivity, and pydefect 0.10.1 for the correction"}, "notes": ["This La has its usual valence at a charge of +1, so at −1 and −3 the last electrons may be trapped on the host's atoms beside it. Only the nearest neighbours are listed, so longer bonds may be left out. HSE06 often makes so wide a gap too narrow, by a few tenths of an eV or, in the widest, by over 2 eV, so levels may lie further from one edge or both than is given, and one just inside the true gap may be missed. The edges' error also passes into the formation energies of charged states, and of those with a shallow or localised carrier.", "The remaining notes are on the crystal's structure and ground state.", "The gap in r²SCAN is typically 20 to 30% too narrow, by our tests."], "caution": "Some of these results are doubtful; see the notes after them.", "values": {"host_band_gap_eV": 6.06, "stable_charges": [1], "further_charges_may_be_stable": true, "transition_levels": [], "formation_energy_with_fermi_level_at_valence_band_top_eV": {"+1": -3.69}, "formation_energy_with_fermi_level_in_mid_gap_eV": -0.66, "growth_for_these_energies": {"favours_the_defect": "most", "chemical_potentials_from_elements_at_0_K_eV": {"La": -2.0, "Ca": -1.66}, "in_equilibrium_with": ["solid Ca₃(BO₃)₂ from the Materials Project", "solid La₂₆O₂₇(BO₃)₈ from the Materials Project", "solid Ca₃La₃(BO₃)₅ from the Materials Project", "solid LaB₆ from the Materials Project"]}, "opposite_growth": {"chemical_potentials_from_elements_at_0_K_eV": {"La": -7.56, "Ca": -5.37}, "in_equilibrium_with": ["O₂ gas at 1000 K and 1 bar", "solid Ca₃(BO₃)₂ from the Materials Project", "solid La₂₆O₂₇(BO₃)₈ from the Materials Project", "solid Ca₃La₃(BO₃)₅ from the Materials Project"], "adds_to_formation_energy_eV": 1.85}}, "structure": {"cell": {"a": 8.147, "b": 16.047, "c": 3.628, "beta": 101.4}, "sites": [["Ca", "4b", 0, 0.1144, 0], ["Ca", "4b", 0.1287, 0.3186, 0.3381], ["La", "2a", 0.3532, 0, 0.6652], ["B", "2a", 0.7412, 0, 0.3764], ["B", "4b", 0.3128, 0.1958, 0.7578], ["O", "2a", 0.1734, 0, 0.0818], ["O", "2a", 0.5683, 0, 0.279], ["O", "4b", 0.1601, 0.1687, 0.5588], ["O", "4b", 0.322, 0.2707, 0.9453], ["O", "4b", 0.326, 0.4252, 0.4247], ["O", "4b", 0.4554, 0.1485, 0.7631]], "relaxed_in": "r²SCAN", "starting_structure": "a measured one from the Crystallography Open Database"}, "ground_state": {"method": "r²SCAN", "program": "our DFT code", "energy_above_hull_meV_per_atom": 1, "magnetic_order": "none"}, "notes_on_the_results": {"notes": ["Charges from +1 to −3 were calculated, in a supercell of 72 atoms whose images lie 9.8 Å apart. There, at one mean-value k-point, away from Γ, VASP relaxed 20 defect structures with PBEsol, and then, with r²SCAN, the best at each charge that the defect held. A relaxation stops, often at its first step in the second functional, once it is predicted to gain under 4 meV more in the first or 8 meV in the second, and that gain is counted. One that runs out of steps may have up to 50 meV left. The size correction (after Kumagai and Oba) uses a static permittivity of 8.8 to 14.7 by axis. Of two sites it is on the one that is lowest at a charge of +1, by 0.23 eV in PBEsol. Its other charges were started only there, and on another site its levels may differ.", "Aligned by the mean electrostatic potential, HSE06's valence-band top lies 0.78 eV below r²SCAN's, and its conduction-band bottom 0.33 eV above r²SCAN's, whose gap is 4.95 eV with the supercell's settings. Unless it is said below, a deep level stays put while those edges move, so its depth changes by that edge's shift.", "At a charge of +1, it has 8 O at 2.42 to 2.72 Å and 1 B at 2.85 Å, where Ca had 6 O at 2.33 to 2.56 Å and 1 B at 2.75 Å. At a charge of −1, it has 8 O at 2.38 to 2.80 Å and 1 B at 2.62 Å, where Ca had 6 O at 2.33 to 2.56 Å and 1 B at 2.75 Å (of which 1 B is now 2.96 Å away). At a charge of −3, it has 8 O at 2.35 to 2.85 Å and 1 B at 2.67 Å, where Ca had 8 O at 2.33 to 2.99 Å and 1 B at 2.75 Å (of which 1 B is now 2.97 Å away).", "These energies put the crystal 1 meV per atom above its competing phases of other formulas, which is within the functional's error, so it is taken as level with them, which narrows the chemical potentials' range or fixes them.", "The following capture's numbers are only for information, and aren't settled, since the energy of one of its two charges isn't. At a charge of −1 the defect can capture a hole from the valence-band top, which frees 5.13 eV. The atoms then move, by 2.9 amu^½ Å in mass-weighted distance, and give 1.37 eV to phonons, so the emission peaks at 3.76 eV. Of that relaxation, 0.43 eV is the correction for the cell's size, mostly for the ions' polarisation beyond it. The motion and its forces are only those within the cell. By the forces that set off that motion, the phonons' mean energy is 78 meV, and so the Huang–Rhys factor is 18. That makes the band 0.77 eV wide at half its height in the cold, and 0.81 eV at 300 K. The two states' parabolas cross 2.6 eV up, which is the classical barrier to capture without light. Any error in HSE06's gap passes into these energies. This capture is at the level (0/−1), 5.13 eV above the valence-band top and 0.92 eV below the conduction-band bottom. That isn't among the levels above, since the state at a charge of 0 misses being stable by 0.05 eV where it comes nearest. In that state, with one unpaired electron and 61% of the atoms' spin on three La, it has 8 O at 2.41 to 2.77 Å and 2 B at 2.81 to 2.91 Å, where Ca had 6 O at 2.33 to 2.56 Å and 2 B at 2.75 to 2.99 Å.", "Where La has a partly filled d or f shell, its levels are less sure, since r²SCAN misplaces such a shell. Much of the conduction-band bottom lies on La, whose 4f levels r²SCAN misplaces, so the defect's levels are less sure than usual.", "At a charge of −1, but for the move of the conduction-band bottom to HSE06's, electrons are bound hardly more deeply than in the perfect crystal, if at all, and may lie on the host. So that charge isn't counted. At a charge of −3, but for the move of the conduction-band bottom to HSE06's, electrons are bound hardly more deeply than in the perfect crystal, if at all, and may lie on the host. So that charge isn't counted. Whether a charge more negative than +1 is stable isn't known, since that turns on an energy that this method can't give.", "These numbers aren't settled, and are only for information. With the Fermi level at the valence-band top, the formation energy came out at 1.54 eV at a charge of 0, 6.67 eV at −1, 12.62 eV at −2 and 18.53 eV at −3. Counted from the valence-band top, the runs put the level (+1/−1) at 5.18 eV and the level (−1/−3) at 5.93 eV.", "O₂ is taken as no richer than at 1000 K and 1 bar, and all else is at 0 K. With the Fermi level less than 3.69 eV above the valence-band top its energy is below zero, so it would form until it had pushed the Fermi level back."], "on_the_method": {"known_error": "This sort of defect wasn't checked systematically, but donors' levels deeper than 0.1 eV were 0.4 eV from measured ones on average, and anion vacancies' 0.6 eV; formation energies were 0.5 eV off for Schottky and Frenkel pairs, nearly all in halides, and a like calculation of neutral oxygen vacancies was 0.8 eV off."}}, "run_times": {"this_property": ["Our DFT code, r²SCAN single point (18 atoms, 48 k-points): 15 s on 4 vCPUs (AMD EPYC).", "Our DFT code, HSE06 single point (18 atoms, 24 k-points): 41 s on 16 vCPUs (AMD EPYC).", "Our DFT code, r²SCAN single point with band energies (18 atoms, 81 k-points, bands at 4 k-points): 18 s on 4 vCPUs (AMD EPYC).", "Our DFT code, r²SCAN DFPT Γ-point phonons, permittivity and Born charges with their ground state (18 atoms, 48 k-points, further k-points of its own for the field's response): 48 s on 16 vCPUs (AMD EPYC).", "pydefect, finite-size charge corrections, 22 runs: 2 to 4 s each on 4 vCPUs, summing to 54 s.", "Its runs, timed or not, include those on the perfect crystal, and any on an element, but not those behind its hull of competing phases."]}}